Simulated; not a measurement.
{"title": "Cl* + H* → HCl(g), at the two atoms of one dimer (Ge–Cl and Ge–H) on otherwise H-covered Si(001)-2×1, with its top three layers of Ge", "sort": "recombinative desorption", "process": "epitaxy on Si from the vapour, or its doping, pretreatment or contamination", "equation": "Cl* + H* → HCl(g)", "surface": "H-covered Si(001)-2×1, with its top three layers of Ge: rows of dimers, eight to a cell. Each dangling bond bears H, except at the reacting site. The site is the two atoms of one dimer (Ge and Ge), of which the first bears Cl and the second H. In the equation, * marks a group on the surface.", "series": [{"series": "recombinative desorption, as the top layers change (reaction: Cl* + H* → HCl(g); crystal: Si; face: (001)-2×1; cover of the other sites: H; site: the two atoms of one dimer)", "what_changes": "the top layers", "here": "with its top three layers of Ge, at the two atoms of one dimer (Ge–Cl and Ge–H)"}, {"series": "recombinative desorption, as the reaction changes (crystal: Si; face: (001)-2×1; cover of the other sites: H; site: the two atoms of one dimer; top layers: with its top three layers of Ge)", "what_changes": "the reaction", "here": "Cl* + H* → HCl(g), at the two atoms of one dimer (Ge–Cl and Ge–H)"}, {"series": "recombinative desorption, as the cover of the other sites changes (reaction: Cl* + H* → HCl(g); crystal: Si; face: (001)-2×1; top layers: with its top three layers of Ge; at the two atoms of one dimer (Ge–Cl and Ge–H))", "what_changes": "the cover of the other sites", "here": "H"}, {"series": "recombinative desorption, as the site changes (reaction: Cl* + H* → HCl(g); crystal: Si; face: (001)-2×1; cover of the other sites: H; top layers: with its top three layers of Ge)", "what_changes": "the site", "here": "at the two atoms of one dimer (Ge–Cl and Ge–H)"}], "method": {"slab": "The slab has 7 atomic layers, and was built at the bulk's r²SCAN+rVV10 lattice constants. Its lowest two layers are held, as is the underside's ending of H. The top's reconstruction and cover were chosen, and weren't tested against others. For this record DFT relaxed all but the 64 held atoms of the slab's 160 (Ge₄₈Si₆₄H₄₇Cl), in a periodic cell of 15.37 by 15.37 Å at 90° (2.36 nm²) that is 25 Å high.", "dft": "Plane-wave PAW DFT in our DFT code, with a cutoff of 510 eV (around which the plane waves fade out), the single k-point (0.25, 0.25), Gaussian smearing of 0.02 eV and a dipole correction. Each gas is one molecule in a box, at the same cutoff. Structures were converged on r²SCAN+rVV10's own forces, to 0.03 eV/Å unless a doubt says otherwise, by our optimiser, in which a learned potential only chooses the next point. Each energy is then a single point with a search for lower electronic states, magnetic ones included. The values in HSE06-D3(BJ), rev-vdW-DF2 and RPBE are such single points on r²SCAN+rVV10's structures, and not those methods' own minima or saddles. RPBE has no dispersion term, so can put a state that dispersion binds, as it does a large adsorbed molecule, far too high.", "search": "Paths were searched with the potential PET-MAD (PET-MAD-S 1.6, learned from r²SCAN without spin), with D3(BJ) added. From 3 choices of reacting atoms it relaxed 189 poses with the bonds half made, tried to climb from 3 of them to saddles, and drove the bonds from 20 other starts, and found 23 paths, repeats included. One of the lowest paths was then tried in DFT. Each saddle has a negative curvature in DFT, and was followed down on both sides. A lower path, or another reaction altogether, may exist.", "clusters": "A value “on a cluster” is the slab's in HSE06-D3(BJ), plus the named method's less HSE06-D3(BJ)'s on H13ClGe8Si, which is cut from each structure around the reacting atoms, with H on its 12 cut bonds. A gas is its own cluster. Those runs are our DFT code's, all-electron and scalar-relativistic, with the functionals in x2c-TZVPPall with added diffuse functions, and with no counterpoise correction. Whatever the cluster leaves out, such as most of a molecule's binding by dispersion, stays the hybrid's. As a test of the cut, the change from r²SCAN+rVV10 to HSE06-D3(BJ) in the barrier differs by 0.01 eV between cluster and slab, or 0% of that value.", "zero_point_terms": "They are harmonic, from the vibrations of 8 atoms at and around the reacting bonds, with all the others held. Each is for r²SCAN+rVV10's own states, and needn't suit a method whose value is between others.", "warnings": "The optimiser's points go through the program's interface for dynamics, which can warn of a trajectory's energy whenever the search jumps to an unrelated structure. A real change of electronic state at a given structure shows against its single point, and is then listed as a doubt."}, "known_errors": ["This sort of step missed our check against measurements. Against 6 measured barriers to the desorption of H₂ from Si, Ge and diamond, and of HCl and HBr from Ge, with zero-point terms added and the lowest of our mechanisms for each, r²SCAN+rVV10 was off by 0.33 eV on average (15% of their mean size), and too high in 4. On the same structures the error was 0.34 eV (15%) in HSE06-D3(BJ), 0.43 eV (19%) in rev-vdW-DF2, 0.49 eV (21%) in RPBE. Of 8 differences over 0.3 eV between those cases, r²SCAN+rVV10 had the right sign in 8, and was off by 0.63 eV (39%) on average. Most of the references rest on desorption peaks with an assumed prefactor, and are uncertain by about 15%. The largest misses, on diamond, are each for one mechanism. ", "In 94 random steps of this kind, a second search with two to four times the tries found a path more than 0.1 eV lower, or one with no barrier, in 6, where barriers averaged 1.0 eV. Six slower ones hadn't ended, and neither search can find a mechanism that wasn't among its routes.", "On our structures, mostly of non-metals, VASP's single points repeated 133 of r²SCAN+rVV10's barriers to 0.008 eV on average (1% of their mean size), and 159 reaction energies to 0.012 eV (1%). A finer k-mesh moved such values by under 0.01 eV on average (under 1%), and by 0.17 eV at most.", "Energies are electronic ones, extrapolated to no smearing, with no zero-point, thermal or entropy terms and no spin–orbit coupling. They hold for this slab and coverage, and the slab's size wasn't varied for this case."], "reacting_bonds": {"site_and_mechanism": "the two groups join and leave", "bonds_to_form": ["Cl160–H159"], "bonds_to_break": ["Ge12–H159"], "pairs_that_the_search_drew_together": ["Ge11–H159"], "bonds_free_to_break_or_stay": ["Ge11–Cl160"]}, "outcome": "One saddle was found on the path. The path's largest rise is from the surface before the step to the products apart.", "values": [{"quantity": "barrier", "definition": "The energy of the saddle less that of the surface before the step.", "eV": {"r²SCAN+rVV10": 1.81, "HSE06-D3(BJ)": 1.81, "rev-vdW-DF2": 1.51, "RPBE": 1.53, "ωB97M-V on a cluster": 2.0}, "agreement": "The slab's 3 methods with dispersion span 0.30 eV, or 17% of r²SCAN+rVV10's value.", "zero_point_term_to_add_eV": {"r²SCAN+rVV10": -0.07}}, {"quantity": "reverse barrier", "definition": "The energy of the saddle less that of the path's end.", "eV": {"r²SCAN+rVV10": 0.02, "HSE06-D3(BJ)": 0.07, "rev-vdW-DF2": 0.07, "RPBE": 0.12, "ωB97M-V on a cluster": 0.19}, "agreement": "The slab's 3 methods with dispersion span 0.05 eV.", "zero_point_term_to_add_eV": {"r²SCAN+rVV10": -0.04}}, {"quantity": "largest rise", "definition": "Each method's own largest rise from one state to a later one, between the reactants and the products, among the states that it calculated. In r²SCAN+rVV10 it's from the surface before the step to the products apart.", "eV": {"r²SCAN+rVV10": 2.1, "HSE06-D3(BJ)": 2.08, "rev-vdW-DF2": 1.7, "RPBE": 1.53, "ωB97M-V on a cluster": 2.14}, "agreement": "The slab's 3 methods with dispersion span 0.40 eV, or 19% of r²SCAN+rVV10's value.", "zero_point_term_to_add_eV": {"r²SCAN+rVV10": -0.06}}, {"quantity": "reaction energy", "definition": "The energy of the products apart less that of the surface before the step. It's negative where the step releases energy. The surface after is the lowest of 3 relaxed forms.", "eV": {"r²SCAN+rVV10": 2.1, "HSE06-D3(BJ)": 2.08, "rev-vdW-DF2": 1.7, "RPBE": 1.38, "ωB97M-V on a cluster": 2.14}, "agreement": "The slab's 3 methods with dispersion agree on the sign, and span 0.40 eV, or 19% of r²SCAN+rVV10's value. RPBE, without dispersion, has the same sign as r²SCAN+rVV10.", "zero_point_term_to_add_eV": {"r²SCAN+rVV10": -0.06}}, {"quantity": "reaction energy before anything leaves", "definition": "The energy of the path's end less that of the surface before the step.", "eV": {"r²SCAN+rVV10": 1.79, "HSE06-D3(BJ)": 1.74, "rev-vdW-DF2": 1.44, "RPBE": 1.41, "ωB97M-V on a cluster": 1.81}, "agreement": "The slab's 3 methods with dispersion agree on the sign, and span 0.35 eV, or 20% of r²SCAN+rVV10's value. RPBE, without dispersion, has the same sign as r²SCAN+rVV10.", "zero_point_term_to_add_eV": {"r²SCAN+rVV10": -0.03}}, {"quantity": "desorption energy of what leaves", "definition": "The energy of the products apart less that of the path's end. It includes the surface's relaxation afterwards, and no barrier to it was searched for.", "eV": {"r²SCAN+rVV10": 0.32, "HSE06-D3(BJ)": 0.34, "rev-vdW-DF2": 0.26, "RPBE": -0.03, "ωB97M-V on a cluster": 0.33}, "agreement": "The slab's 3 methods with dispersion agree on the sign, and span 0.08 eV, or 25% of r²SCAN+rVV10's value.", "zero_point_term_to_add_eV": {"r²SCAN+rVV10": -0.03}}], "rate_constants": {"about": "log₁₀ of rates in s⁻¹ over one saddle at one site, by harmonic transition-state theory. Each takes its method's energies, and r²SCAN+rVV10's quantum vibrations of the atoms that the zero-point terms cover, with those under 50 cm⁻¹ raised to that. The spread is that of the methods with dispersion. It isn't the whole error, since tunnelling, other paths, anharmonic motion and the other atoms' entropy are left out. None is given where a barrier is too low for the theory, or from a molecule that the method binds by under 3kT. They haven't been checked against measurements, and aren't rates of growth or etching.", "tables": [{"of": "From the surface before the step over the saddle. The products lie above this saddle, so the whole step can be far slower.", "rates": [{"celsius": 400, "log10_per_second": {"r²SCAN+rVV10": 0.0, "HSE06-D3(BJ)": 0.0, "rev-vdW-DF2": 2.2, "RPBE": 2.1, "ωB97M-V on a cluster": -1.4}, "spread_in_decades": 3.6}, {"celsius": 600, "log10_per_second": {"r²SCAN+rVV10": 3.0, "HSE06-D3(BJ)": 3.0, "rev-vdW-DF2": 4.8, "RPBE": 4.6, "ωB97M-V on a cluster": 1.9}, "spread_in_decades": 2.9}, {"celsius": 800, "log10_per_second": {"r²SCAN+rVV10": 4.9, "HSE06-D3(BJ)": 4.9, "rev-vdW-DF2": 6.3, "RPBE": 6.2, "ωB97M-V on a cluster": 4.0}, "spread_in_decades": 2.3}, {"celsius": 1000, "log10_per_second": {"r²SCAN+rVV10": 6.2, "HSE06-D3(BJ)": 6.2, "rev-vdW-DF2": 7.4, "RPBE": 7.3, "ωB97M-V on a cluster": 5.5}, "spread_in_decades": 1.9}]}, {"of": "Backwards from the path's end over the saddle. The molecule can desorb instead, so this doesn't rank gases by how readily they react.", "rates": [{"celsius": 400, "log10_per_second": {"r²SCAN+rVV10": null, "HSE06-D3(BJ)": null, "rev-vdW-DF2": null, "RPBE": null, "ωB97M-V on a cluster": 10.6}}, {"celsius": 600, "log10_per_second": {"r²SCAN+rVV10": null, "HSE06-D3(BJ)": null, "rev-vdW-DF2": null, "RPBE": null, "ωB97M-V on a cluster": 10.8}}, {"celsius": 800, "log10_per_second": {"r²SCAN+rVV10": null, "HSE06-D3(BJ)": null, "rev-vdW-DF2": null, "RPBE": null, "ωB97M-V on a cluster": 11.0}}]}]}, "states": {"about": "All of these are r²SCAN+rVV10's, unless a key names another method. An atom's number is its place in the cell, and a bonded neighbour is any atom within about 1.3 times the sum of the covalent radii, which at a saddle can be a mere contact. Energies count from the surface before the step, with any arriving gas far away. An imaginary wavenumber is from DFT's curvature along a direction that the optimiser's model gave, so its size is a lower limit. Stiff vibrations are the harmonic ones above 1300 cm⁻¹, of the atoms around the reacting bonds alone. Bader's charges are left out where their basins were doubtful, and on a slab with covalent bonds between like atoms, where their signs can mislead. Löwdin's are on another scale, and are too positive by the electrons that their orbitals miss, as their mean shows. A slab's gap and edges are those of the whole thin slab at its k-points, surface states and underside included, so they aren't the material's own. Those points omit Γ, so they can overstate even the slab's gap, and serve only to compare states. Where a molecule has no bound empty level, its LUMO is a state of its box. The dipole is the whole cell's, and is positive where its positive end is on top.", "in_order": [{"state": "the surface before the step", "is": "a minimum", "energy_eV": 0.0, "lengths_Å": {"Cl160–H159": 3.91, "Ge12–H159": 1.53, "Ge11–H159": 3.37, "Ge11–Cl160": 2.19}, "stiff_vibrations_per_cm": [2075], "bonded_neighbours_Å": {"Ge11": "Cl160 2.19, Ge23 2.41, Ge27 2.41, Ge12 2.48", "Ge12": "H159 1.53, Ge28 2.40, Ge24 2.40, Ge11 2.48", "H159": "Ge12 1.53", "Cl160": "Ge11 2.19"}, "loewdin_charges_e": {"Ge11": 0.31, "Ge12": 0.09, "H159": -0.01, "Cl160": -0.27, "mean of all atoms": 0.03}, "gap_eV": {"r²SCAN+rVV10": 1.76, "HSE06-D3(BJ)": 2.19}, "band_edges_from_the_vacuum_eV": {"r²SCAN+rVV10": {"highest_filled": -5.16, "lowest_empty": -3.4}, "HSE06-D3(BJ)": {"highest_filled": -5.37, "lowest_empty": -3.18}}, "dipole_e_Å": 0.04}, {"state": "the path's start", "is": "a minimum", "energy_eV": 0.0, "lengths_Å": {"Cl160–H159": 3.94, "Ge12–H159": 1.53, "Ge11–H159": 3.38, "Ge11–Cl160": 2.19}}, {"state": "the saddle", "is": "a saddle", "energy_eV": 1.81, "lengths_Å": {"Cl160–H159": 1.42, "Ge12–H159": 2.08, "Ge11–H159": 2.52, "Ge11–Cl160": 2.63}, "angles_deg": {"Ge12–H159–Cl160": 144, "Ge11–Cl160–H159": 69}, "imaginary_wavenumber_per_cm": 139, "stiff_vibrations_per_cm": [1311], "bonded_neighbours_Å": {"Ge11": "Ge23 2.39, Ge27 2.39, Ge12 2.51, Cl160 2.63", "Ge12": "Ge24 2.45, Ge28 2.45, Ge11 2.51", "H159": "Cl160 1.42", "Cl160": "H159 1.42, Ge11 2.63"}, "loewdin_charges_e": {"Ge11": 0.25, "Ge12": -0.15, "H159": 0.2, "Cl160": -0.13, "mean of all atoms": 0.03}, "gap_eV": {"r²SCAN+rVV10": 1.65, "HSE06-D3(BJ)": 2.07}, "dipole_e_Å": 0.18}, {"state": "the path's end", "is": "a minimum", "energy_eV": 1.79, "lengths_Å": {"Cl160–H159": 1.3, "Ge12–H159": 2.7, "Ge11–H159": 2.77, "Ge11–Cl160": 2.88}, "stiff_vibrations_per_cm": [2601], "bonded_neighbours_Å": {"Ge11": "Ge27 2.39, Ge23 2.39, Ge12 2.51", "Ge12": "Ge28 2.48, Ge24 2.48, Ge11 2.51", "H159": "Cl160 1.30", "Cl160": "H159 1.30"}, "loewdin_charges_e": {"Ge11": 0.23, "Ge12": -0.17, "H159": 0.26, "Cl160": -0.1, "mean of all atoms": 0.03}, "gap_eV": {"r²SCAN+rVV10": 1.45, "HSE06-D3(BJ)": 1.86}, "dipole_e_Å": 0.28}, {"state": "the surface after the step", "is": "a minimum", "bonded_neighbours_Å": {"Ge11": "Ge23 2.40, Ge27 2.40, Ge12 2.49", "Ge12": "Ge24 2.49, Ge28 2.49, Ge11 2.49"}, "loewdin_charges_e": {"Ge11": 0.23, "Ge12": -0.1, "mean of all atoms": 0.03}, "gap_eV": {"r²SCAN+rVV10": 1.1, "HSE06-D3(BJ)": 1.52}, "band_edges_from_the_vacuum_eV": {"r²SCAN+rVV10": {"highest_filled": -4.99, "lowest_empty": -3.88}, "HSE06-D3(BJ)": {"highest_filled": -5.17, "lowest_empty": -3.65}}, "dipole_e_Å": 0.19}, {"state": "the leaving gas", "is": "a molecule of HCl", "lengths_Å": {"Cl160–H159": 1.28}, "stiff_vibrations_per_cm": [2972], "bonded_neighbours_Å": {"H159": "Cl160 1.28", "Cl160": "H159 1.28"}, "loewdin_charges_e": {"H159": 0.28, "Cl160": -0.19, "mean of all atoms": 0.05}, "homo_lumo_gap_eV": {"r²SCAN+rVV10": 7.77, "HSE06-D3(BJ)": 8.29}}]}, "structures": {"about": "Positions in Å of the reacting groups and the atoms that hold them, with the vacuum along +z. The slab is periodic in its plane, so two bonded atoms may be printed a cell apart. The minima and saddles are r²SCAN+rVV10's.", "the path's start": "Ge11 8.39 7.69 15.15; Ge12 10.88 7.69 15.22; Ge23 7.76 5.74 13.89; Ge24 11.45 5.76 13.90; Ge27 7.76 9.64 13.89; Ge28 11.45 9.62 13.90; H159 11.42 7.69 16.66; Cl160 7.51 7.69 17.15", "the saddle": "Ge11 8.63 7.69 14.89; Ge12 11.07 7.69 15.51; Ge23 7.74 5.70 13.89; Ge24 11.46 5.84 13.95; Ge27 7.74 9.67 13.89; Ge28 11.46 9.53 13.95; H159 9.76 7.69 17.14; Cl160 8.39 7.69 17.51", "the path's end": "Ge11 8.70 7.69 14.86; Ge12 11.10 7.69 15.61; Ge23 7.75 5.72 13.89; Ge24 11.45 5.87 13.96; Ge27 7.75 9.66 13.89; Ge28 11.45 9.50 13.96; H159 9.27 7.69 17.58; Cl160 7.96 7.68 17.65"}, "run_times": ["relaxations with the learned potential PET-MAD and D3(BJ) (160 atoms): 26 s on 8 vCPUs (AMD EPYC).", "search for the step's paths with the learned potential PET-MAD and D3(BJ) (160 atoms): 1,845 s on 16 vCPUs (Intel Xeon).", "r²SCAN+rVV10 relaxation in our DFT code, with the learned potential PET-MAD choosing the steps, 4 runs (158 to 160 atoms): 69 to 241 s each on 16 vCPUs (AMD EPYC, Intel Xeon, Intel Xeon Platinum 8488C).", "r²SCAN+rVV10 single point in our DFT code, with a search for lower electronic states, 8 runs (158 to 160 atoms): 165 to 3,567 s each on 16 vCPUs (AMD EPYC, AMD EPYC 9755, Intel Xeon, Intel Xeon Platinum 8375C).", "r²SCAN+rVV10 search for saddles and their ends in our DFT code, with the learned potential PET-MAD choosing the steps (160 atoms): 2,162 s on 16 vCPUs (Intel Xeon).", "r²SCAN+rVV10 relaxation of a molecule in our DFT code, with the learned potential PET-MAD choosing the steps (2 atoms): 24 s on 8 vCPUs (AMD EPYC 9755).", "r²SCAN+rVV10 single point of a molecule in our DFT code, with a search for lower electronic states (2 atoms): 57 s on 8 vCPUs (Intel Xeon).", "rev-vdW-DF2 single point of a molecule in our DFT code, with a search for lower electronic states (2 atoms): 23 s on 8 vCPUs (AMD EPYC 9755).", "RPBE single point of a molecule in our DFT code, with a search for lower electronic states (2 atoms): 22 s on 8 vCPUs (Intel Xeon).", "HSE06-D3(BJ) single point of a molecule in our DFT code, with a search for lower electronic states (2 atoms): 40 s on 8 vCPUs (Intel Xeon).", "rev-vdW-DF2 single point in our DFT code, with a search for lower electronic states (160 atoms): 105 s on 16 vCPUs (AMD EPYC).", "RPBE single point in our DFT code, with a search for lower electronic states (160 atoms): 116 s on 16 vCPUs (Intel Xeon).", "HSE06-D3(BJ) single point in our DFT code, with a search for lower electronic states (160 atoms): 2,173 s on 16 vCPUs (Intel Xeon).", "rev-vdW-DF2 single points on 3 structures in our DFT code, with a search for lower electronic states (160 atoms): 425 s on 16 vCPUs (Intel Xeon).", "RPBE single points on 3 structures in our DFT code, with a search for lower electronic states (160 atoms): 555 s on 16 vCPUs (Intel Xeon).", "HSE06-D3(BJ) single points on 3 structures in our DFT code, with a search for lower electronic states (160 atoms): 4,261 s on 16 vCPUs (AMD EPYC).", "r²SCAN+rVV10 force constants by finite differences in our DFT code, 4 runs (158 to 160 atoms): 943 to 1,446 s each on 16 vCPUs (AMD EPYC, AMD EPYC 9755, Intel Xeon).", "r²SCAN+rVV10 force constants by finite differences in our DFT code (2 atoms): 67 s on 8 vCPUs (Intel Xeon).", "single points of a molecule or a capped cluster in HSE06-D3(BJ), ωB97M-V, r²SCAN+rVV10, in a triple-zeta basis, in our DFT code, 5 runs (2 to 23 atoms): 4 to 75 s each on 8 vCPUs (AMD EPYC 9755, Intel Xeon)."]}